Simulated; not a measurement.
{"formula": "CaV2O6", "space_group": "C2/m", "property": "the electronic and static permittivities, Born charges and optical vibrations at Γ", "method": {"name": "a repeat of the dielectric response, starting from the crystal as relaxed in r²SCAN", "program": "VASP 6.6.1", "run_in": "r²SCAN", "the_first_calculation_was_run_in": "r²SCAN", "as_run": ["VASP calculated the response to a field from finite fields, and the vibrations at Γ from displacements in r²SCAN, for the crystal as our DFT code relaxed it."], "by_quantity": ["birefringence: r²SCAN, of the electrons alone, at long wavelengths; in size", "refractive index: r²SCAN, of the electrons alone, at long wavelengths"], "the_first_calculation_in_general": "Perturbation theory gives the electronic permittivity and, except in most magnets, the Born charges. Where it can't take the ground state's functional, another stands in. Harmonic vibrations give the ions' part. Against measurements, r²SCAN's electronic permittivity was typically 5% off (HSE06's 2%), at worst 31% high or 66% low, and the top frequency 3%. Across 120 crystals, r²SCAN's static permittivity was typically 4% off below 20, and 21% above. Our DFT code gives the electrons' response and force constants. A repeat uses VASP. Our own scripts take slopes where runs give only forces or Berry phases, impose symmetry and sum rules, find the modes, and apply Gonze and Lee's formulas.", "caveats": ["VASP's response to a field is on a fixed k-mesh, and unlike our DFT code's has no test of its own error."]}, "notes": ["VASP calculated the response to a field from finite fields, and the vibrations at Γ from displacements in r²SCAN, for the crystal as our DFT code relaxed it.", "VASP's response to a field is on a fixed k-mesh, and unlike our DFT code's has no test of its own error. We set its finite fields up to 2.5 times as strong as those from which VASP warns of tunnelling."], "values": {"electronic_permittivity": 3.74, "static_permittivity": 11.3, "refractive_index": 1.933, "birefringence": 0.246, "lowest_optical_vibration_at_Γ_in_cm⁻¹": 114, "highest_vibration_at_Γ_without_the_longitudinal_shift_in_cm⁻¹": 1006, "highest_vibration_at_Γ_with_the_longitudinal_shift_in_cm⁻¹": 1056}, "structure": {"cell": {"a": 10.114, "b": 3.636, "c": 7.131, "beta": 103.5}, "sites": [["Ca", "2a", 0, 0, 0], ["V", "4i", 0.2362, 0, 0.6712], ["O", "4i", 0.0902, 0, 0.7284], ["O", "4i", 0.246, 0, 0.3964], ["O", "4i", 0.3601, 0, 0.874]], "relaxed_in": "r²SCAN", "starting_structure": "a calculated one from the Materials Project"}, "notes_on_the_results": {"notes": ["Electronic permittivity ε∞, with the ions held: 4.29 along b, and from 3.33 to 3.60 in the plane of a and c, with a mean of 3.74. Well below the gap and above the vibrations, the mean gives a refractive index of 1.933, and the birefringence is 0.246.", "Born charges in e, as means over directions: Ca +2.91 (principal values +2.42, +3.14 and +3.17), V +4.23 (principal values +3.24, +3.66 and +5.80), O1 −1.46 (principal values −2.97, −0.79 and −0.63), O2 −2.33 (principal values −4.70, −1.83 and −0.45), O3 −1.90 (principal values −3.44, −1.52 and −0.73).", "Static permittivity, with the ions free and the cell held: 17.5 along b, and from 7.39 to 8.97 in the plane of a and c, with a mean of 11.3. Of the 7.54 that the ions add to the mean, 1.92 comes from the vibration at 338 cm⁻¹ (kinetic energy 73% O and 21% Ca), 1.30 from that at 486 cm⁻¹ (92% O) and 1.19 from that at 201 cm⁻¹ (78% Ca and 17% O). The lowest vibration that adds 0.1 or more is at 123 cm⁻¹ (81% O and 16% Ca), and adds 0.48. The polar vibrations' mean frequency, weighted by what each adds and taken over inverse squares, is 252 cm⁻¹.", "Optical vibrations at Γ, without the longitudinal shift, run from 114 to 1006 cm⁻¹, and number 24. The lowest one's kinetic energy is 64% O and 36% V, and the highest one's 79% O and 21% V. With the field that a long polar wave brings, the highest frequency in any direction is 1056 cm⁻¹, and that vibration's kinetic energy is 73% O and 27% V."]}, "run_times": {"this_calculation": ["VASP, r²SCAN finite-field permittivity and Born charges with their ground state (9 atoms, 196 k-points): 29 min on 32 vCPUs (Intel Xeon).", "VASP, r²SCAN forces in one displaced cell for Γ phonons, 18 runs (9 atoms, 100 k-points): 54 s to 2.4 min each on 16 vCPUs, summing to 31 min.", "Together these used 24 vCPU-hours."]}}